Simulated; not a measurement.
{"formula": "Co3InSn2", "space_group": "P6/mmm", "property": "altermagnetism and spin splitting", "method": {"name": "r²SCAN", "program": "dft", "known_error": "Its classing of a given order agreed with a second analysis for all 137 antiferromagnets in our tests, so it is as sure as the calculated order and structure."}, "notes": ["The values leave out spin–orbit coupling.", "The remaining notes are on the crystal's structure and ground state.", "r²SCAN puts the magnetic metals Cr, Fe and Co too low in energy beside many of their compounds, so one that has been made can seem unstable, most of all where that element is among its competing phases. r²SCAN puts grey tin, the reference for Sn, about 0.1 eV per atom too far below white tin, the metal (against the real difference in Mehl et al., arXiv:2010.07168). So a metal's formation energy can be about 0.1 eV too high for each Sn atom, as our fit to measured intermetallics also finds, with a wide scatter. That changes its energy above the hull only where elemental Sn is a competing phase.", "r²SCAN can give a metal moments that are too large, or that the real one lacks, and can choose the wrong order."], "caution": "The crystal's structure or ground state is in some doubt; see the notes after the results.", "structure": {"cell": {"a": 5.305, "c": 4.227}, "sites": [["Co", "3f", 0.5, 0, 0], ["In", "1a", 0, 0, 0], ["Sn", "2d", "1/3", "2/3", 0.5]], "relaxed_in": "r²SCAN", "starting_structure": "a calculated one, made by putting other elements into a structure from the Materials Project or the Crystallography Open Database and relaxing it with the learned potential PET-OMat"}, "values": {"is_altermagnet": false, "largest_spin_moment_within_a_sphere_μB": 1.21}, "ground_state": {"method": "r²SCAN", "program": "dft", "energy_above_hull_meV_per_atom": 34, "magnetic_order": "antiferromagnetic"}, "notes_on_the_results": {"notes": ["In the calculated order, spins are opposed in 2/3 of the Co–Co pairs at 2.65 Å. The real crystal's pattern can be another.", "It isn't an altermagnet, since a translation takes one spin's atoms to the other's, which makes the two spins' bands the same at every k-point. None of the orders that were searched is one.", "The remaining notes are on the crystal's structure and ground state.", "In its magnetic order, a distortion strains the crystal by up to 1.4% and shifts atoms by up to 0.02 Å, which is averaged out in the structure that is given."]}}